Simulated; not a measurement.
{"formula": "CaAuP", "space_group": "P6_3/mmc", "property": "Bader charges", "method": {"name": "r²SCAN, with Bader's analysis of the density", "program": "our DFT code", "known_error": "In our tests on over 100 crystals, our DFT code's and VASP's mean charges of an element differed by 0.01 e in the median, and by about 0.3 e at most, in perchlorates, where our DFT code's match a calculation with all the electrons."}, "notes": ["A Bader charge is not an oxidation state: in a salt it's usually smaller, and in an alloy it also counts how the atoms share the space.", "Our own script averages the atoms' charges, and gives any maximum of the density on a bond between two like atoms of a non-metal or metalloid to those atoms.", "Electrons between the atoms, as in an electride, count as an atom's unless the density has a maximum there.", "The values leave out spin–orbit coupling."], "values": {"mean_charges_e": {"Ca": 1.48, "Au": -0.67, "P": -0.81}, "mean_basin_volumes_Å3": {"Ca": 13.4, "Au": 25.5, "P": 23.5}}, "structure": {"cell": {"a": 4.263, "c": 7.93}, "sites": [["Ca", "2a", 0, 0, 0], ["Au", "2c", "1/3", "2/3", 0.25], ["P", "2d", "1/3", "2/3", 0.75]], "relaxed_in": "r²SCAN", "starting_structure": "a measured one from the Crystallography Open Database"}, "ground_state": {"method": "r²SCAN", "program": "our DFT code", "energy_above_hull_meV_per_atom": 0, "magnetic_order": "none"}, "run_times": {"this_property": ["Our DFT code, r²SCAN single point with Bader charges (6 atoms, 1,008 k-points): 16 s on 4 vCPUs (Intel Xeon)."]}}